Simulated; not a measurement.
{"film": "amorphous In–Ga–Zn oxide (In:Ga:Zn = 2:3:1)", "defect": "one added H", "method": "Plane-wave PAW DFT in VASP 6.6.1, with the potentials In_d, Ga_d_GW, Zn, O and H, at 450 eV, in a periodic amorphous cell of about 72 metal atoms, made self-consistent at the one k-point (¼, ¼, ¼). Each run begins with a rough one in PBEsol, which in a charged cell gives a BRMIX warning, as it starts from neutral atoms. Every run is a single point at a structure that r²SCAN relaxed in our DFT code, in a cell that a learned potential had quenched. A defect's structure is a minimum from a search about one site. It needn't be the lowest there, nor its charge the stable one. The cell has one defect for about 100 O, and a uniform background cancels any charge. Its O are matched to the perfect film's by the least movement, which also names any vacant site, and a distance from the defect is from the nearest of that site and its H. r²SCAN and LAK are meta-GGAs, and HSE06 is a screened hybrid. A quadrupole coupling, as NMR sees it, is C_Q = eQV_zz/h, where V_zz is the largest principal value in size of the electric field gradient at the nucleus, with the atoms at rest and no spin. η is that tensor's asymmetry, from 0 to 1, and near 1 the sign of C_Q means little. Q is 2.85783 for ²H, −25.58 for ¹⁷O, 772 for ¹¹⁵In, 107 for ⁷¹Ga and 122 for ⁶⁷Zn, in mb (Pyykkö, Mol. Phys. 116, 1328, 2018), the last good to 8%. The cores are frozen, so their polarisation is left out. The atoms described are any H, any hydroxyl's O, the nearest metal to any H on metal and, where electrons are trapped, the nearby metal or pair of metals whose spheres gain most s electrons in r²SCAN. Beside an H, those must also match the metals that hold the electrons in our DFT code. If that leaves no O or no metal, the most changed one is added, which is that within 4 Å whose 1s level the defect moves most, up or down. In, Ga and Zn count as bonded to O within 2.65, 2.35 and 2.5 Å, and to H within 2.45, 2.2 and 2.25, and H to O within 1.3.", "film's_making": "The film is modelled by 8 cubic, periodic and stoichiometric cells of 174 atoms, with no surface and no hydrogen of their own. A learned potential cooled each from a melt, at 10 K/ps from 1,900 to 700 K, at no pressure. r²SCAN relaxed the cells to zero pressure, though a cube keeps a shear stress of about 1 GPa, and aged them: it put a vacancy (neutral, and +2) or a proton at each O, or a hydride beside each metal atom, relaxed, undid that and relaxed again, and kept any form that was over 0.04 eV lower with no O–O or metal–metal bond. A wider search can still find lower ones. A sputtered or ALD film isn't made so, and its structure may differ.", "known_errors": "Against PySCF's r²SCAN with all electrons in 11 small molecules, the gradients at In, Ga and Zn were on average 10 to 12% too small with the usual potentials, and 2 to 4% with semicore ones, which free the next s and p shells. With either they were about 4% too small at O, and 3% too large at H. In four cells of amorphous InGaZnO₄, semicore potentials raised In's by 10%, Ga's by 9% and Zn's by 4%. No value here is corrected for that. In five defects' cells with the usual potentials, a cutoff of 600 eV or four k-points moved an element's in r²SCAN by under 1% on average. No larger cell was tried, and no second code has repeated a film.", "lab_check": "Against seven measured couplings of Zn, Ga and O in crystalline oxides and hydroxides, r²SCAN's median miss was 20%, which misses our bar of 15%, LAK's 20% and HSE06's 18%. r²SCAN's were 20 to 26% too small at three Ga, 43% at the one Zn, and up to 17% too large at three O. With semicore potentials, which we tried afterwards, its median miss was 18%. We found none at In or H, or in a film.", "series": "Quadrupole couplings: added H atoms in amorphous In–Ga–Zn oxide (In:Ga:Zn = 2:3:1)", "cell": {"name": "cell 8, site 119", "atoms_with_no_defect": "In24 Ga36 Zn12 O102", "side_Å": 12.92, "film's_density_g/cm³": 5.81}, "charge": "+1", "hydrogen_is": "a hydroxyl", "atoms_within_4_Å_of_the_defect_or_described_below,_by_their_numbers_in_this_cell,_xyz_in_Å": "H 174: 0.00 0.00 0.00; O 160: 0.97 -0.07 -0.01; O 148: -1.76 -0.22 0.77; Ga 50: 1.58 -1.46 1.09; Ga 41: -0.87 -0.20 2.44; In 6: 1.86 0.27 -1.94; O 167: -0.61 -2.64 0.05; O 80: 0.31 2.73 0.29; Ga 48: -2.19 -1.72 -0.46; O 155: 0.26 -1.69 2.37; O 72: -0.11 0.97 -2.80; O 144: 0.59 0.86 2.83; Ga 29: 1.32 2.11 1.71; O 106: -2.49 2.22 -0.59; Ga 42: -3.28 0.83 0.40; O 119: -1.88 -1.89 -2.28; Ga 47: -1.43 3.27 0.54; O 163: 3.55 -0.52 -0.79; O 113: 2.05 -1.82 -2.49; O 161: 2.31 -2.90 0.25; O 172: 3.08 1.88 1.25; O 117: 2.38 2.47 -1.70; O 82: 3.07 -0.95 2.12; Ga 38: -0.73 -3.34 1.85; In 11: -1.65 2.47 -2.56; In 20: -1.08 -0.68 -3.73; O 150: -3.85 -0.49 -0.78; O 170: -1.56 2.84 2.34", "nuclei": [{"nucleus": "²H of atom 174", "is": "a hydroxyl's H", "neighbours_(and_how_many_O_each_metal_has)": "nearest O at 0.975 and 1.94 Å; its O has Ga at 1.88 Å (4 O), In at 2.15 Å (6 O)", "C_Q_MHz": {"r²SCAN": 0.259, "LAK": 0.258, "HSE06": 0.26}, "η": {"r²SCAN": 0.08, "LAK": 0.08, "HSE06": 0.08}}, {"nucleus": "¹⁷O of atom 160", "is": "a hydroxyl's O", "neighbours_(and_how_many_O_each_metal_has)": "Ga at 1.88 Å (4 O), In at 2.15 Å (6 O); H at 0.975 Å", "from_the_defect_Å": 0.98, "in_the_perfect_film": "Ga at 1.84 Å (4 O), Ga at 1.97 Å (5 O), In at 2.09 Å (6 O)", "moved_from_there_Å": 0.32, "in_the_perfect_film_in_r²SCAN": {"C_Q_MHz": 5.33, "η": 0.16}, "C_Q_MHz": {"r²SCAN": 6.32, "LAK": 6.19, "HSE06": 6.46}, "η": {"r²SCAN": 0.88, "LAK": 0.98, "HSE06": 0.84}}, {"nucleus": "⁷¹Ga of atom 50", "is": "the most changed metal within 4 Å", "neighbours": "O at 1.82, 1.85, 1.88 and 1.88 Å; nearest metal Ga at 3.06 Å", "from_the_defect_Å": 2.41, "in_the_perfect_film": "O at 1.83, 1.84, 1.85 and 1.91 Å; nearest metal Ga at 3.06 Å", "moved_from_there_Å": 0.08, "in_the_perfect_film_in_r²SCAN": {"C_Q_MHz": 15.9, "η": 0.94}, "C_Q_MHz": {"r²SCAN": -14.6, "LAK": -14.6, "HSE06": -15.0}, "η": {"r²SCAN": 0.61, "LAK": 0.59, "HSE06": 0.58}}], "other_atoms_within_4_Å": {"columns": "the atom (and its neighbours), its distance from the defect in Å, C_Q in MHz in the perfect film in r²SCAN, the same here in r²SCAN, LAK and HSE06, and η here in r²SCAN", "rows": ["O 148 (Ga3) 1.94 5.96 4.62 4.34 4.80 0.54", "Ga 41 (4 O) 2.59 20.5 20.1 20.0 20.6 0.81", "In 6 (6 O) 2.70 -276 -187 -184 -197 0.71", "O 167 (InGa2) 2.71 3.44 4.03 3.86 4.15 0.54", "O 80 (Ga3) 2.76 5.41 4.82 4.49 4.99 0.56", "Ga 48 (5 O) 2.82 -11.7 10.5 10.6 11.0 0.64", "O 155 (Ga3) 2.92 3.40 3.48 3.29 3.59 0.95", "O 72 (In3Zn) 2.96 -2.43 -2.40 -2.27 2.53 0.93", "O 144 (InGa2, was InGa2Zn) 3.01 2.35 5.28 4.98 5.44 0.26", "Ga 29 (4 O, was 5 O) 3.02 -13.3 10.2 10.5 10.6 0.28", "O 106 (InGa2) 3.39 5.46 5.25 4.90 5.46 0.04", "Ga 42 (4 O) 3.41 -20.1 -19.7 -19.7 -20.6 0.54", "O 119 (InGaZn) 3.51 5.63 5.55 5.26 5.70 0.45", "Ga 47 (4 O) 3.60 -7.4 11.7 11.7 12.0 0.80", "O 163 (In2GaZn) 3.67 -1.72 -2.05 -1.82 -2.30 0.39", "O 113 (InGa2) 3.70 4.53 4.27 3.86 4.58 0.51", "O 161 (Ga3) 3.72 5.81 5.50 5.18 5.70 0.30", "O 172 (In2GaZn) 3.82 2.39 -2.48 -2.38 -2.53 0.90", "O 117 (In2Ga2) 3.83 2.38 2.80 2.65 2.92 0.83", "O 82 (InGa2Zn) 3.85 -1.93 2.23 -2.14 -2.28 0.98", "Ga 38 (5 O) 3.89 -13.4 11.4 11.5 11.7 0.75", "In 11 (6 O) 3.92 -188 -190 -188 -199 0.66", "In 20 (5 O) 3.95 178 163 162 174 0.79", "O 150 (InGa2, was InGa3) 3.96 3.32 3.32 3.14 3.48 0.43", "O 170 (InGaZn) 4.00 4.87 4.38 4.18 4.52 0.11"]}, "run_times": ["r²SCAN ground state, with core levels and field gradients, in VASP, 2 runs (174 to 175 atoms): 617 to 685 s each on 16 vCPUs (Intel Xeon).", "LAK ground state, with core levels and field gradients, in VASP (175 atoms): 862 s on 16 vCPUs (AMD EPYC).", "HSE06 ground state, with core levels and field gradients, in VASP (175 atoms): 3,622 s on 16 vCPUs (AMD EPYC)."]}